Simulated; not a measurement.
{"formula": "CdZn3Se4", "space_group": "P-43m", "property": "band gap under pressure", "method": {"name": "r²SCAN, from cells of slightly less and more volume with the shape and atoms relaxed, at 0 K", "program": "dft", "known_error": "In our tests of r²SCAN on nine mostly stiff crystals without moments, the gap's dE/d ln V was on average 1.0 eV from the measured one and its dE/dP 7 meV per GPa, though a soft crystal's error per GPa can be many times that."}, "notes": ["The remaining notes are on the crystal's structure and ground state.", "The gap in r²SCAN is typically 20 to 30% too narrow, by our tests."], "caution": "The crystal's structure or ground state is in some doubt; see the notes after the results.", "structure": {"cell": {"a": 5.783}, "sites": [["Cd", "1a", 0, 0, 0], ["Zn", "3c", 0, 0.5, 0.5], ["Se", "4e", 0.2615, 0.2615, 0.2615]], "relaxed_in": "r²SCAN", "starting_structure": "a calculated one from the Materials Project"}, "values": {"gap_slope_with_pressure_meV_per_GPa": 59.7, "gap_slope_with_log_volume_eV": -3.66, "least_direct_gap_slope_with_log_volume_eV": -3.66, "hydrostatic_bulk_modulus_GPa": 61.3}, "ground_state": {"method": "r²SCAN", "program": "dft", "energy_above_hull_meV_per_atom": 14, "band_gap_eV": 1.57, "magnetic_order": "none"}, "notes_on_the_results": {"notes": ["With 2% less and more volume (steps of 0.02 in ln V), and the shape and atoms relaxed, the pressure changes by +1.28 and −1.17 GPa, which is a bulk modulus of 61.3 GPa.", "The r²SCAN gap changes by +74 meV when squeezed and by −73 meV when stretched, so dE/d ln V is −3.66 eV and dE/dP is 59.7 meV per GPa.", "The gap stays direct, so the least direct gap has nearly the same slope.", "The remaining notes are on the crystal's structure and ground state.", "Learned potentials relaxed some other structures of this formula and put them higher, and DFT didn't calculate them, so one may still be lower."]}, "run_times": {"this_property": ["r²SCAN relaxation in a fixed cell, 3 runs (8 atoms, 256 k-points): from 11 s (2 steps) to 21 s (3 steps) on 4 vCPUs, summing to 51 s.", "r²SCAN single point with band energies, 3 runs (8 atoms, 54 k-points, bands at 26 k-points): 10 to 11 s each on 4 vCPUs (AMD EPYC), summing to 32 s.", "Together these used 5.5 vCPU-minutes."]}}